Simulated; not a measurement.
{"material": "Pnma SrZrO₃(001) on Fm-3m Ni(110)", "what": "A dielectric film's permittivity, and the inverse capacitance of its ideal interface, calculated in r²SCAN+rVV10", "check_against_measurements": "The interface capacitance from this method failed its check against measurements, so it is only an ideal, abrupt interface's and shouldn't be taken for a real device's. On six measured capacitors it did worse than guessing, being about 60 m²/F too low for two of amorphous Al₂O₃, for which sapphire stood in, and from 7 too low to 9 too high for the others. The permittivities were far better than guessing, but also missed the bars that were set beforehand: the static one through a few crystals with soft modes, and the electronic one narrowly.", "cell": {"method": "Both lattices are from r²SCAN+rVV10 in VASP, and the electrode is strained to fit the film. This is the pair's smallest fit, whose faces needn't be those that would grow. The learned potential PET-MAD, with D3's dispersion, relaxed 30 placings and chose the endings and how the two lie. The potential has no spin, so it held the electrode rigid, with stand-ins for any Fe or Co. r²SCAN+rVV10 in our DFT code then relaxed the stack to 0.01 eV/Å, within any symmetry that it nearly had, and with the electrode's last 3 Å held where that potential left it. In DFT the electrode started as a ferromagnet. It wasn't searched for unstable modes, and nothing tests whether the two would react.", "film": {"bulk_lattice_lengths_A": [5.826, 8.203, 5.782], "atoms": 90, "thickness_between_outer_atoms_A": 24.8, "plane_at_the_interface_before_relaxing": "2 O"}, "electrode": {"bulk_lattice_lengths_A": [3.469, 3.469, 3.469], "atoms": 48, "thickness_between_outer_atoms_A": 9.0, "plane_at_the_interface_before_relaxing": "6 Ni", "strain_in_the_plane": "−3.0% and −3.5%"}, "shortest_distance_across": "1.91 Å, from the electrode's Ni to the film's O"}, "definitions": "The permittivity is along the film's normal. For a film of thickness t, 1/C per area is t/(ε ε₀) plus this one interface's inverse capacitance, and a capacitor's other interface adds its own. t counts from where the film would begin if all its atoms had the density of its middle, and each Å by which that plane is moved into the film adds 11.29/ε m²/F. A negative value only means that the film acts thinner than t. The added oxide thickness is the same quantity in Å of SiO₂. The electrode's imperfect screening is included. A small part of that, the Fermi level's rise within its bands, was worked out from its levels outside the program. Here t counts from 0.71 Å above the electrode's highest atom. Our DFT code's own output counts t from the input's dielectric_boundary, midway between the two sides, and lacks that small part, so it prints another value.", "with_relaxed_ions": {"method": "r²SCAN+rVV10, on 5×3 k-points with 0.15 eV of Gaussian smearing. A charged sheet over the film draws in 3×10¹² electrons per cm², and the values come from a straight line through the potential's change in the film. The ions relax in its field, at 0 K, with the film free along its normal and in shear but clamped in its plane. Constant forces cancel those that the first relaxation left.", "program": "Our DFT code (PAW, 500 eV)", "known_error": "The permittivity was a median of 4% from measurements at room temperature, on 39 crystals, but four of the five measured above 30 came out 18 to 110% too high. The inverse capacitance failed its check, and in trials on about 40 stacks a thicker film, a tighter relaxation or an electrode's finer k-mesh moved it by up to 0.8 m²/F, but for one that then fell into another structure.", "warnings": ["Some of these results are doubtful; see the notes after them."], "moment_of_the_cell_bohr_magnetons": 35.4, "errors_from_the_lines_bend_and_any_leak_alone": {"permittivity": 0.9, "inverse_capacitance_m2_per_F": 0.1}, "static_permittivity": 31.7, "inverse_interface_capacitance_m2_per_F": -0.7, "added_oxide_thickness_A": -0.2, "notes_on_the_results": {"warnings": ["The gate stack's results may be inaccurate because the permittivity varies by 2.7% near the middle of the film. Use a thicker film of one material.", "So high a permittivity rests on a soft mode, and is very sensitive to the lattice and the temperature."]}}, "with_frozen_ions": {"method": "r²SCAN+rVV10, on 5×3 k-points with 0.15 eV of Gaussian smearing. A charged sheet over the film draws in 3×10¹² electrons per cm², and the values come from a straight line through the potential's change in the film. The ions are frozen.", "program": "Our DFT code (PAW, 500 eV)", "known_error": "The permittivity was 5% too high on average, against 36 measured crystals. This inverse capacitance wasn't compared with measurements. A k-mesh twice as fine moved it by up to 0.3 m²/F on ten electrodes. VASP repeated it within 0.5 on five of the six stacks that had a value in both codes.", "moment_of_the_cell_bohr_magnetons": 35.4, "errors_from_the_lines_bend_and_any_leak_alone": {"permittivity": 0.002, "inverse_capacitance_m2_per_F": 0.01}, "electronic_permittivity": 4.28, "inverse_interface_capacitance_m2_per_F": -1.4, "added_oxide_thickness_A": -0.5}, "bulk_crystal": {"method": "The dielectric response of the film's bulk crystal in r²SCAN+rVV10, along the film's normal, at 0 K and in a fixed cell", "program": "our DFT code", "known_error": "Against measurements, the electronic value was 5% too high on average (41 crystals). The static one was a median of 5% off (43), but up to 60% too high where a mode is soft, and over three times too high in rutile.", "pressure_at_this_lattice_GPa": -0.5, "static_permittivity": 31.2, "electronic_permittivity": 4.29}, "structure": {"about": "As relaxed above. The first 90 atoms are the film's.", "cell_in_the_plane_A": [[5.826, 0.0], [0.0, 8.203]], "symbols": "O O O Sr Zr Zr Sr O O O O O O Sr Zr Zr Sr O O O O O O Sr Zr Zr Sr O O O O O O Sr Zr Zr Sr O O O O O O Sr Zr Zr Sr O O O O O O Sr Zr Zr Sr O O O O O O Sr Zr Zr Sr O O O O O O Sr Zr Zr Sr O O O O O O Sr Zr Zr Sr O O O Ni Ni Ni Ni Ni Ni Ni Ni Ni Ni Ni Ni Ni Ni Ni Ni Ni Ni Ni Ni Ni Ni Ni Ni Ni Ni Ni Ni Ni Ni Ni Ni Ni Ni Ni Ni Ni Ni Ni Ni Ni Ni Ni Ni Ni Ni Ni Ni", "positions_A": "2.02 4.17 41.13; 2.02 0.16 41.13; 5.70 6.27 40.62; 3.19 2.16 40.26; 0.34 8.27 40.18; 0.34 4.26 40.18; 3.17 6.27 40.43; 5.76 2.16 40.17; 4.23 4.39 39.03; 4.23 8.14 39.03; 1.22 4.47 38.43; 1.22 8.06 38.43; 2.82 2.16 37.77; 5.73 6.27 37.32; 3.05 0.12 37.36; 3.05 4.20 37.36; 0.27 2.16 37.31; 3.13 6.27 36.97; 4.68 3.89 36.11; 4.68 0.44 36.11; 1.79 3.91 35.66; 1.79 0.42 35.66; 0.19 6.27 34.87; 3.20 2.16 34.49; 0.12 0.12 34.44; 0.12 4.21 34.44; 2.85 6.27 34.43; 5.82 2.16 34.02; 4.26 4.53 33.22; 4.26 8.00 33.22; 1.34 4.54 32.79; 1.34 7.99 32.79; 2.91 2.16 31.99; 5.75 6.27 31.60; 3.02 0.11 31.56; 3.02 4.22 31.56; 0.29 2.16 31.52; 3.13 6.27 31.13; 4.69 3.89 30.33; 4.69 0.44 30.33; 1.78 3.89 29.91; 1.78 0.44 29.91; 0.22 6.26 29.11; 3.20 2.16 28.72; 0.11 0.11 28.68; 0.11 4.21 28.68; 2.84 6.26 28.64; 5.82 2.16 28.25; 4.27 4.54 27.44; 4.27 7.99 27.44; 1.35 4.54 27.02; 1.35 7.99 27.02; 2.90 2.16 26.22; 5.75 6.26 25.83; 3.02 0.11 25.79; 3.02 4.21 25.79; 0.29 2.16 25.76; 3.14 6.26 25.35; 4.69 3.87 24.57; 4.69 0.45 24.57; 1.78 3.90 24.13; 1.77 0.42 24.13; 0.16 6.26 23.33; 3.18 2.16 22.91; 0.10 0.11 22.91; 0.10 4.21 22.91; 2.84 6.26 22.86; 5.88 2.16 22.46; 4.21 4.42 21.72; 4.21 8.11 21.72; 1.35 4.57 21.26; 1.35 7.95 21.26; 2.84 2.16 20.25; 5.86 6.27 19.90; 3.00 8.28 20.03; 3.00 4.24 20.03; 0.23 2.16 19.96; 3.27 6.26 19.69; 4.72 3.95 18.80; 4.72 0.37 18.81; 1.67 4.19 18.39; 1.67 0.15 18.39; 0.18 6.27 17.12; 2.94 2.15 17.35; 5.80 8.34 17.03; 5.80 4.19 17.03; 2.84 6.23 17.22; 0.37 2.17 16.92; 3.88 4.21 16.29; 3.87 8.33 16.29; 0.61 0.29 6.00; 0.61 6.44 7.27; 0.61 0.29 8.54; 4.50 0.97 9.80; 0.62 0.28 11.07; 4.51 0.97 12.30; 0.63 0.25 13.64; 4.48 0.96 14.69; 0.61 4.39 6.00; 0.61 2.34 7.27; 0.61 4.39 8.54; 4.50 5.08 9.80; 0.62 4.39 11.08; 4.50 5.07 12.31; 0.63 4.36 13.65; 4.49 5.05 14.69; 2.56 1.66 6.00; 2.56 7.81 7.27; 2.56 1.66 8.54; 0.62 2.34 9.81; 2.55 1.67 11.06; 0.61 2.33 12.36; 2.54 1.71 13.57; 0.64 2.29 14.93; 2.56 5.76 6.00; 2.56 3.71 7.27; 2.56 5.76 8.54; 0.62 6.44 9.81; 2.55 5.77 11.07; 0.61 6.43 12.37; 2.52 5.82 13.61; 0.61 6.40 14.97; 4.50 3.03 6.00; 4.50 0.97 7.27; 4.50 3.03 8.54; 2.55 3.72 9.80; 4.50 3.02 11.04; 2.55 3.73 12.34; 4.51 3.00 13.54; 2.57 3.77 14.84; 4.50 7.13 6.00; 4.50 5.08 7.27; 4.50 7.13 8.54; 2.55 7.82 9.80; 4.50 7.12 11.05; 2.55 7.83 12.33; 4.50 7.10 13.55; 2.54 7.90 14.84"}, "run_times": ["structure search with the learned potential PET-MAD and D3 (138 atoms): 255 s on 16 vCPUs (AMD EPYC).", "r²SCAN+rVV10 relaxation of the stack in our DFT code (138 atoms): 2,567 s on 32 vCPUs (AMD EPYC).", "r²SCAN+rVV10 gating of the stack with frozen ions in our DFT code (138 atoms): 4,377 s on 60 vCPUs (Intel Xeon).", "r²SCAN+rVV10 gating of the stack with relaxed ions in our DFT code (138 atoms): 7,935 s on 60 vCPUs (Intel Xeon).", "r²SCAN+rVV10 dielectric response of the bulk crystal in our DFT code (20 atoms): 129 s on 16 vCPUs (AMD EPYC)."]}